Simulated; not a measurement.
{"formula": "SnSb2Se5", "space_group": "P1", "property": "refractive index and optical absorption", "method": {"name": "r²SCAN+rVV10 by independent particles, moved to HSE06's gap, without excitons, local fields, phonons or spin–orbit coupling", "program": "dft", "known_error": "In our tests on 54 crystals with direct gaps over 1.2 eV, it missed the refractive index measured below the gap by 3% on average, while Abbe numbers were about a quarter too high, and absorption near the edge was often only half the measured."}, "notes": ["Local fields would lower the index and the absorption most for light polarised perpendicular to its layers. In our tests on four layered semiconductors, that index less the one within the layers was 0.2 to 0.6 too high, so a large birefringence may be half the real one, and a small one many times too small or of the wrong sign. If p, d or f levels of Sb form a band edge, spin–orbit coupling mixes them, which can brighten a weak or forbidden transition, though not one that parity forbids, and can shrink the spread between polarisations.", "The onsets share the error of HSE06's gap. In our tests on 150 semiconductors to which it gave 1 to 4 eV, HSE06 missed the measured gap by 0.3 eV on average, and was up to about 1 eV too narrow in ionic ones.", "The remaining notes are on the crystal's structure and ground state.", "The gap in r²SCAN+rVV10 is typically 20 to 30% too narrow, by our tests."], "values": {"refractive_index_at_long_wavelengths": 2.71, "electronic_permittivity": 7.34, "refractive_index_at_589_nm": 3.09, "refractive_index_at_589_nm_by_polarisation": {"at 37° from b": 2.85, "at 40° from a": 3.11, "at 5° from c": 3.29}, "birefringence_at_long_wavelengths": 0.335, "birefringence_at_589_nm": 0.437, "abbe_number": null, "onset_of_direct_absorption_at_1_per_μm_eV": 2.28, "onset_above_band_gap_eV": 0.21, "onset_of_direct_absorption_at_10_per_μm_eV": 2.64, "direct_absorption_at_589_nm_per_μm": 0, "efficiency_of_an_ideal_solar_cell_0.5_μm_thick_by_direct_absorption_percent": 14.8}, "structure": {"cell": {"a": 6.834, "b": 6.534, "c": 7.131, "alpha": 118.77, "beta": 90.09, "gamma": 105.48}, "sites": [["Sn", "1a", 0, 0, 0], ["Sb", "1a", 0.1141, 0.8046, 0.3831], ["Sb", "1a", 0.4956, 0.9847, 0.8125], ["Se", "1a", 0.3415, 0.2327, 0.6982], ["Se", "1a", 0.3703, 0.1663, 0.1869], ["Se", "1a", 0.8129, 0.9282, 0.2848], ["Se", "1a", 0.8602, 0.2983, 0.9513], ["Se", "1a", 0.9429, 0.621, 0.6249]], "relaxed_in": "r²SCAN+rVV10", "starting_structure": "a calculated one from the Alexandria database"}, "ground_state": {"method": "r²SCAN+rVV10", "program": "dft", "energy_above_hull_meV_per_atom": 107, "magnetic_order": "none"}, "notes_on_the_results": {"notes": ["Every transition is moved up by 0.53 eV, which makes the least direct gap 2.24 eV, as in HSE06. The band gap in HSE06 is 2.07 eV, and without phonons nothing is absorbed between the two.", "The transition across r²SCAN+rVV10's least direct gap, at Γ, is weak: its Kane energy 2|p|²/m is 0.22 eV, as a mean over polarisations. The first transition at that point whose mean Kane energy is 1 eV or more lies 0.30 eV higher.", "Some polarisation reaches 1 per μm at 2.25 eV, and at 2.42 eV all of them do, a spread of 0.17 eV. The first polarisation lies at 39° from a and the last at 46° from a, 79° apart.", "Up to 9 eV, the mean ε₂, smoothed by 0.1 eV, has peaks of 10 at 4.2 eV and 9.8 at 5.0 eV.", "The mean index rises by 0.5331 from 656 to 486 nm, for an Abbe number of 3.9, which doesn't count, since the crystal absorbs at or near those wavelengths.", "Sunlight (AM1.5G) offers 13.0 mA/cm² above the band gap of 2.07 eV, of which a film 500 nm thick on a mirror, with no reflection at its front, absorbs 9.1 by direct transitions. With only the radiative loss of a perfect absorber with that gap, a film's efficiency would be 14.8%.", "Spin–orbit coupling, which is left out, narrows the band gap by 0.09 eV, but hardly changes the least direct one."]}, "run_times": {"this_property": ["HSE06 single point with band energies (8 atoms, 48 k-points, bands at 8 k-points): 40 s on 16 vCPUs (AMD EPYC).", "r²SCAN+rVV10 single point with independent-particle optics (8 atoms, 80 k-points, 109 bands, k·p interpolation between the k-points): 1.8 min on 4 vCPUs (AMD EPYC).", "r²SCAN+rVV10 single point with independent-particle optics (8 atoms, 80 k-points, 1 k-point for the optics, 17 empty bands): 73 s on 4 vCPUs (AMD EPYC).", "Together these used 23 vCPU-minutes."]}}